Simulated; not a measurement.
{"material": "amorphous Fe₇₄.₈B₁₈Co₅Nb₂Ag₀.₂", "nominal_atomic_percent": {"Ag": 0.2, "B": 18.0, "Co": 5.0, "Fe": 74.8, "Nb": 2.0}, "how_its_cells_were_made": "The learned potential PET-OMat-S 1.0 cooled 4 melts of about 101 atoms (starting temperature 2400 to 2600 K) at 67 to 70 K/ps, with its pressure corrected to DFT's, to 45% of their starting temperature, and then to 300 K in a few ps. VASP, in r²SCAN at one k-point, with collinear spin from a ferromagnetic start, then relaxed each glass's atoms and volume at 0 K. So fast a quench leaves more disorder than a real glass has, and the composition may really crystallise or unmix.", "cell": "Number 3 of 4. One cell's values scatter about the glass's.", "atoms_in_the_cell": {"Ag": 1, "B": 18, "Co": 5, "Fe": 75, "Nb": 2}, "structure": {"method": "A learned potential's quench, relaxed in r²SCAN by VASP.", "cubic_cell_side_angstrom": 10.324, "positions_angstrom": {"Ag": [[7.37, 6.15, 9.83]], "B": [[7.91, 8.07, 3.48], [9.78, 2.44, 1.86], [2.14, 5.85, 5.83], [2.33, 1.09, 4.01], [5.07, 0.24, 4.76], [6.79, 4.9, 3.45], [4.06, 3.48, 8.78], [7.33, 3.32, 6.22], [0.39, 5.4, 0.37], [0.3, 9.03, 5.51], [5.63, 2.21, 0.94], [9.46, 6.12, 1.34], [8.2, 2.26, 9.54], [5.6, 10.16, 8.6], [0.2, 8.93, 0.22], [5.65, 6.79, 7.42], [6.17, 7.97, 3.23], [0.44, 9.3, 1.95]], "Co": [[3.58, 7.16, 8.06], [9.32, 5.93, 7.57], [4.82, 9.98, 0.46], [5.24, 3.19, 7.12], [3.79, 0.15, 3.05]], "Fe": [[1.83, 2.53, 5.56], [4.03, 8.08, 2.27], [8.89, 4.22, 0.15], [7.55, 3.09, 3.91], [1.57, 8.41, 9.06], [5.91, 1.31, 2.88], [8.27, 8.91, 9.63], [9.81, 6.96, 3.38], [6.66, 4.22, 1.46], [5.06, 0.76, 6.84], [2.73, 4.37, 7.39], [8.98, 4.5, 2.59], [4.17, 2.13, 4.89], [8.94, 0.07, 5.94], [1.53, 0.58, 9.55], [2.36, 8.22, 6.26], [6.22, 8.07, 1.09], [0.43, 6.91, 5.54], [9.55, 9.34, 3.6], [2.65, 6.87, 4.05], [7.79, 2.17, 1.29], [6.87, 9.53, 4.64], [5.05, 6.12, 3.41], [5.1, 8.69, 6.76], [2.61, 2.9, 3.05], [4.86, 5.37, 8.78], [7.58, 7.46, 7.54], [9.97, 8.49, 7.54], [7.09, 1.8, 7.77], [3.48, 9.76, 8.38], [4.18, 3.75, 0.55], [7.3, 9.82, 2.19], [8.71, 1.17, 3.42], [2.47, 5.55, 9.9], [4.49, 8.5, 4.49], [6.71, 1.51, 5.34], [4.97, 3.59, 2.9], [8.98, 8.12, 1.41], [3.04, 1.89, 7.55], [10.2, 2.3, 10.14], [1.12, 3.8, 1.41], [1.06, 1.03, 2.27], [8.77, 3.58, 7.97], [5.07, 5.96, 0.83], [4.26, 6.25, 5.98], [5.79, 4.32, 5.14], [1.09, 5.04, 3.85], [0.03, 2.96, 3.8], [2.36, 9.59, 1.06], [0.54, 4.45, 8.92], [7.51, 6.42, 2.34], [3.62, 7.71, 10.31], [1.8, 9.15, 3.7], [9.36, 0.33, 0.95], [6.48, 6.92, 5.25], [6.92, 0.59, 10.07], [2.26, 2.88, 9.67], [6.83, 5.07, 7.33], [3.13, 0.05, 5.61], [0.55, 0.71, 4.82], [1.33, 6.43, 7.73], [1.17, 0.04, 7.1], [5.71, 8.18, 9.08], [8.67, 7.99, 5.5], [6.39, 3.39, 9.55], [7.29, 9.74, 7.45], [3.33, 4.47, 4.74], [9.98, 6.98, 9.64], [3.11, 5.24, 2.21], [3.46, 1.55, 1.18], [9.28, 0.6, 8.52], [4.67, 1.58, 9.33], [9.22, 2.4, 5.87], [0.52, 4.45, 6.28], [0.65, 2.34, 7.74]], "Nb": [[1.35, 7.12, 1.55], [8.63, 5.14, 5.17]]}}, "density": {"method": "The volume that VASP's r²SCAN gave after the learned potential's quench.", "known_error": "Against 31 measured amorphous metals it was 3% high on average, and its root-mean-square error in a change was 9%.", "g_per_cm3": 7.5}}